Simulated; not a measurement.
{"series": "A radical breaks one of a surface atom's bonds (the etchant: Cl; the surface: Si(100)-(2×1), with one Cl on each dimer atom; the site: 1; the bond: to *SiCl (a dimer bond); the atom's end groups: Cl; the atom's bonds to the solid: 3; the atom that the radical attacks: the reacting one)", "what_changes": "the O atoms in its back bonds", "about": "These values are gathered from the members' own records, and the series may have further members that aren't given here. A pair of members is compared in the methods that have both. The methods disagree on it if two put it in opposite orders, each by more than any stated margin, and it's otherwise too close to tell if one is within that margin. Signs are counted likewise. A percentage is null where the mean size is within the margin. Agreement between methods doesn't show that they're right.", "quantities": [{"quantity": "the largest rise on the whole way from the reactants to the products, any desorption included, in eV", "methods_and_checks": [{"for": ["0", "2"], "about": "Plane-wave PAW DFT on slabs in the DFT code, with no zero-point terms. A learned potential proposed the structures, r²SCAN+rVV10 converged them, and any other method is a single point on those. For five abstractions of H from silanes and germane by H or Br atoms in the gas, whose measured activation energies are 0.03 to 0.22 eV, r²SCAN+rVV10 and HSE06-D3(BJ) gave no barrier, and CCSD(T) on r²SCAN+rVV10's paths was 67% too low, so all missed our mark. The highest step of one atom's removal didn't predict the measured activation energies of eight whole etches of Si and SiO₂, and missed our mark. Three of those, all by halogens or their atoms, had a stage for which no path to a stable product was found, and the other five were off by 0.8 eV on average (about 80%). RPBE has no dispersion term, so can put a state that dispersion binds, as it does a large adsorbed molecule, far too high. The methods' agreement is therefore also counted without it. A value “on a cluster” is a hybrid's on the slab, corrected to the named method on a cluster that is cut from it, and so isn't independent of that hybrid's."}, {"for": ["1"], "about": "Plane-wave PAW DFT on slabs in the DFT code, with no zero-point terms. A learned potential proposed the structures, r²SCAN+rVV10 converged them, and any other method is a single point on those. For five abstractions of H from silanes and germane by H or Br atoms in the gas, whose measured activation energies are 0.03 to 0.22 eV, r²SCAN+rVV10 and HSE06-D3(BJ) gave no barrier, and CCSD(T) on r²SCAN+rVV10's paths was 67% too low, so all missed our mark. The highest step of one atom's removal didn't predict the measured activation energies of eight whole etches of Si and SiO₂, and missed our mark. Three of those, all by halogens or their atoms, had a stage for which no path to a stable product was found, and the other five were off by 0.8 eV on average (about 80%). RPBE has no dispersion term, so can put a state that dispersion binds, as it does a large adsorbed molecule, far too high. The methods' agreement is therefore also counted without it."}]}, {"quantity": "the adsorption energy, in eV", "methods_and_checks": ["Plane-wave PAW DFT on slabs in the DFT code, with no zero-point terms. A learned potential proposed the structures, r²SCAN+rVV10 converged them, and any other method is a single point on those. For five abstractions of H from silanes and germane by H or Br atoms in the gas, whose measured activation energies are 0.03 to 0.22 eV, r²SCAN+rVV10 and HSE06-D3(BJ) gave no barrier, and CCSD(T) on r²SCAN+rVV10's paths was 67% too low, so all missed our mark. The highest step of one atom's removal didn't predict the measured activation energies of eight whole etches of Si and SiO₂, and missed our mark. Three of those, all by halogens or their atoms, had a stage for which no path to a stable product was found, and the other five were off by 0.8 eV on average (about 80%). RPBE has no dispersion term, so can put a state that dispersion binds, as it does a large adsorbed molecule, far too high. The methods' agreement is therefore also counted without it. A value “on a cluster” is a hybrid's on the slab, corrected to the named method on a cluster that is cut from it, and so isn't independent of that hybrid's."], "members": [{"member": "0", "note": "Its own record lists a doubt.", "r²SCAN+rVV10": -0.3, "CCSD(T) on a cluster": -0.07, "HSE06-D3(BJ)": -0.23, "rev-vdW-DF2": -0.41, "RPBE": -0.12, "ωB97M-V on a cluster": -0.14}, {"member": "2", "note": "Its own record lists a doubt.", "r²SCAN+rVV10": -0.31, "CCSD(T) on a cluster": -0.17, "HSE06-D3(BJ)": -0.21, "rev-vdW-DF2": -0.43, "RPBE": -0.07, "ωB97M-V on a cluster": -0.19}], "agreement": {"margin": 0.03, "all methods but CCSD(T) on a cluster and RPBE and ωB97M-V on a cluster": {"on_each_member's_sign": {"agree": 2, "disagree": 0}, "on_each_pair's_order": {"agree": 0, "disagree": 0, "too_close_to_tell": 1}}, "all methods": {"on_each_member's_sign": {"agree": 2, "disagree": 0}, "on_each_pair's_order": {"agree": 0, "disagree": 1}}, "HSE06-D3(BJ) against r²SCAN+rVV10": {"on_each_member's_sign": {"agree": 2, "disagree": 0}, "on_each_pair's_order": {"agree": 0, "disagree": 0, "too_close_to_tell": 1}, "mean_difference": 0.085, "mean_absolute_difference_as_percent_of_the_mean_size": 27.9, "mean_absolute_difference_in_changes_between_members_as_percent_of_their_mean_size": null}, "rev-vdW-DF2 against r²SCAN+rVV10": {"on_each_member's_sign": {"agree": 2, "disagree": 0}, "on_each_pair's_order": {"agree": 0, "disagree": 0, "too_close_to_tell": 1}, "mean_difference": -0.115, "mean_absolute_difference_as_percent_of_the_mean_size": 37.7, "mean_absolute_difference_in_changes_between_members_as_percent_of_their_mean_size": null}, "CCSD(T) on a cluster against r²SCAN+rVV10": {"on_each_member's_sign": {"agree": 2, "disagree": 0}, "on_each_pair's_order": {"agree": 0, "disagree": 0, "too_close_to_tell": 1}, "mean_difference": 0.185, "mean_absolute_difference_as_percent_of_the_mean_size": 60.7, "mean_absolute_difference_in_changes_between_members_as_percent_of_their_mean_size": null}, "RPBE against r²SCAN+rVV10": {"on_each_member's_sign": {"agree": 2, "disagree": 0}, "on_each_pair's_order": {"agree": 0, "disagree": 0, "too_close_to_tell": 1}, "mean_difference": 0.21, "mean_absolute_difference_as_percent_of_the_mean_size": 68.9, "mean_absolute_difference_in_changes_between_members_as_percent_of_their_mean_size": null}, "ωB97M-V on a cluster against r²SCAN+rVV10": {"on_each_member's_sign": {"agree": 2, "disagree": 0}, "on_each_pair's_order": {"agree": 0, "disagree": 0, "too_close_to_tell": 1}, "mean_difference": 0.14, "mean_absolute_difference_as_percent_of_the_mean_size": 45.9, "mean_absolute_difference_in_changes_between_members_as_percent_of_their_mean_size": null}}}, {"quantity": "the reaction energy, in eV", "methods_and_checks": [{"for": ["0", "2"], "about": "Plane-wave PAW DFT on slabs in the DFT code, with no zero-point terms. A learned potential proposed the structures, r²SCAN+rVV10 converged them, and any other method is a single point on those. For five abstractions of H from silanes and germane by H or Br atoms in the gas, whose measured activation energies are 0.03 to 0.22 eV, r²SCAN+rVV10 and HSE06-D3(BJ) gave no barrier, and CCSD(T) on r²SCAN+rVV10's paths was 67% too low, so all missed our mark. The highest step of one atom's removal didn't predict the measured activation energies of eight whole etches of Si and SiO₂, and missed our mark. Three of those, all by halogens or their atoms, had a stage for which no path to a stable product was found, and the other five were off by 0.8 eV on average (about 80%). RPBE has no dispersion term, so can put a state that dispersion binds, as it does a large adsorbed molecule, far too high. The methods' agreement is therefore also counted without it. A value “on a cluster” is a hybrid's on the slab, corrected to the named method on a cluster that is cut from it, and so isn't independent of that hybrid's."}, {"for": ["1"], "about": "Plane-wave PAW DFT on slabs in the DFT code, with no zero-point terms. A learned potential proposed the structures, r²SCAN+rVV10 converged them, and any other method is a single point on those. For five abstractions of H from silanes and germane by H or Br atoms in the gas, whose measured activation energies are 0.03 to 0.22 eV, r²SCAN+rVV10 and HSE06-D3(BJ) gave no barrier, and CCSD(T) on r²SCAN+rVV10's paths was 67% too low, so all missed our mark. The highest step of one atom's removal didn't predict the measured activation energies of eight whole etches of Si and SiO₂, and missed our mark. Three of those, all by halogens or their atoms, had a stage for which no path to a stable product was found, and the other five were off by 0.8 eV on average (about 80%). RPBE has no dispersion term, so can put a state that dispersion binds, as it does a large adsorbed molecule, far too high. The methods' agreement is therefore also counted without it."}], "members": [{"member": "0", "note": "Its own record lists a doubt.", "r²SCAN+rVV10": -1.6, "CCSD(T) on a cluster": -1.4, "HSE06-D3(BJ)": -1.6, "rev-vdW-DF2": -1.57, "RPBE": -0.74, "ωB97M-V on a cluster": -1.57}, {"member": "1", "note": "Its own record lists a doubt. A search for the etchant's first reaction there has a record of its own. One of its states has partly filled levels, and so no true spin state. It's to the lowest product found. The first search's product gives -1.58 eV in r²SCAN+rVV10.", "r²SCAN+rVV10": -1.99, "HSE06-D3(BJ)": -1.95, "rev-vdW-DF2": -1.89, "RPBE": -1.08}, {"member": "2", "note": "Its own record lists a doubt.", "r²SCAN+rVV10": -2.1, "CCSD(T) on a cluster": -1.91, "HSE06-D3(BJ)": -2.02, "rev-vdW-DF2": -2.03, "RPBE": -1.32, "ωB97M-V on a cluster": -2.05}], "agreement": {"margin": 0.03, "all methods but CCSD(T) on a cluster and RPBE and ωB97M-V on a cluster": {"on_each_member's_sign": {"agree": 3, "disagree": 0}, "on_each_pair's_order": {"agree": 3, "disagree": 0}}, "all methods": {"on_each_member's_sign": {"agree": 3, "disagree": 0}, "on_each_pair's_order": {"agree": 3, "disagree": 0}}, "HSE06-D3(BJ) against r²SCAN+rVV10": {"on_each_member's_sign": {"agree": 3, "disagree": 0}, "on_each_pair's_order": {"agree": 3, "disagree": 0}, "mean_difference": 0.04, "mean_absolute_difference_as_percent_of_the_mean_size": 2.1, "mean_absolute_difference_in_changes_between_members_as_percent_of_their_mean_size": 16.0}, "rev-vdW-DF2 against r²SCAN+rVV10": {"on_each_member's_sign": {"agree": 3, "disagree": 0}, "on_each_pair's_order": {"agree": 3, "disagree": 0}, "mean_difference": 0.0667, "mean_absolute_difference_as_percent_of_the_mean_size": 3.5, "mean_absolute_difference_in_changes_between_members_as_percent_of_their_mean_size": 14.0}, "RPBE against r²SCAN+rVV10": {"on_each_member's_sign": {"agree": 3, "disagree": 0}, "on_each_pair's_order": {"agree": 3, "disagree": 0}, "mean_difference": 0.85, "mean_absolute_difference_as_percent_of_the_mean_size": 44.8, "mean_absolute_difference_in_changes_between_members_as_percent_of_their_mean_size": 26.0}, "CCSD(T) on a cluster against r²SCAN+rVV10": {"on_each_member's_sign": {"agree": 2, "disagree": 0}, "on_each_pair's_order": {"agree": 1, "disagree": 0}, "mean_difference": 0.195, "mean_absolute_difference_as_percent_of_the_mean_size": 10.5, "mean_absolute_difference_in_changes_between_members_as_percent_of_their_mean_size": 2.0}, "ωB97M-V on a cluster against r²SCAN+rVV10": {"on_each_member's_sign": {"agree": 2, "disagree": 0}, "on_each_pair's_order": {"agree": 1, "disagree": 0}, "mean_difference": 0.04, "mean_absolute_difference_as_percent_of_the_mean_size": 2.2, "mean_absolute_difference_in_changes_between_members_as_percent_of_their_mean_size": 4.0}}}]}